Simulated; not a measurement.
{"formula": "AuCl3", "space_group": "P2_1/c", "property": "relaxed structure and ground state", "method": {"name": "BEEF-vdW", "program": "VASP 6.6.1", "in_general": "The crystal is relaxed with density functional theory in VASP, a plane-wave PAW code, using BEEF-vdW, a nonlocal van der Waals functional that was trained on molecules, solids and surfaces, with spin. DFT starts from a learned potential's guess (PET-MAD or PET-OMat) where that lies near the starting structure, and from the starting structure too where the guess goes far. A few collinear magnetic orders are tried wherever a moment survives, and the relaxation keeps the starting symmetry unless such an order lowers it. All this is at 0 K, for perfectly ordered crystals, without zero-point energy, spin–orbit coupling or a Hubbard U. VASP gives the energies, forces and stresses, and our own optimiser moves the atoms and the cell, with the stress corrected for the finite cutoff."}, "structure": {"cell": {"a": 6.855, "b": 11.665, "c": 6.967, "beta": 115.21}, "sites": [["Au", "4e", 0.0425, 0.086, 0.2238], ["Cl", "4e", 0.1803, 0.6578, 0.1359], ["Cl", "4e", 0.256, 0.0047, 0.0606], ["Cl", "4e", 0.3371, 0.1684, 0.489]], "relaxed_in": "BEEF-vdW", "starting_structure": "a measured one from the Crystallography Open Database", "before_relaxation": {"space_group": "P2_1/c", "cell": {"a": 6.57, "b": 11.04, "c": 6.44, "beta": 113.3}, "sites": [["Au", "4e", 0.0415, 0.0868, 0.2337], ["Cl", "4e", 0.18, 0.662, 0.105], ["Cl", "4e", 0.258, 0.003, 0.059], ["Cl", "4e", 0.335, 0.169, 0.509]]}}, "values": {"volume_Å3_per_atom": 31.51, "density_g_per_cm3": 4.0, "formation_energy_eV_per_atom": -0.39, "band_gap_eV": 1.24, "least_direct_gap_eV": 1.3, "magnetic_order": "none"}, "measured": ["Measured at an unlisted temperature: a = 6.570 Å, b = 11.040 Å, c = 6.440 Å and β = 113.30° (Clark et al., Acta Crystallographica, 1958; COD 2310075). The relaxed volume is 17.5% larger. In the measured cell, the relaxed fractional coordinates put every atom within 0.21 Å of its measured place."], "notes_on_the_results": {"notes": ["Relaxed AuCl₃: space group P2_1/c, 16 atoms in the primitive cell, 31.51 Å³ per atom, 4.00 g/cm³", "Neighbours: Au has 4 Cl (2 at 2.29 and 2 at 2.40 Å) [AuCl₄ square, angles 85 to 92°]. Cl1 has 1 Au at 2.29 Å. Cl2 has 2 Au at 2.40 Å (95° apart). Cl3 has 1 Au at 2.29 Å. The shortest Au–Au distance is 3.54 Å.", "The strongest bonds, judged by their lengths, form separate Au₂Cl₆ groups, and the shortest contact between those is Cl–Cl at 3.76 Å.", "DFT ends in this structure both from the starting structure and from a learned potential's guess.", "Formation energy: −0.390 eV per atom, from fcc Au (space group Fm-3m) and Cl₂ molecules.", "Magnetism: no moments survive from a start with parallel spins.", "Band gap (BEEF-vdW): 1.24 eV, indirect, from Γ to a point near k = (0.56, 0, −0.42). The least direct gap is 1.30 eV, at the zone-boundary point k = (0.5, 0, 0). Here k is in the reciprocal axes of the conventional cell."]}, "run_times": {"this_calculation": ["VASP, BEEF-vdW single point, 2 runs (16 atoms, 12 k-points, spin-polarised, light settings): 83 to 95 s each on 32 vCPUs (AMD EPYC).", "The learned potential PET-OMat, finite-difference Hessian to precondition DFT's relaxation, 4 runs (16 atoms): 10 to 12 s each on 4 vCPUs (AMD EPYC), summing to 42 s.", "VASP, BEEF-vdW relaxation, 4 runs (16 atoms): from 2.3 min (8 k-points, 3 steps) to 11 min (48 k-points, 4 steps) on 32 vCPUs, summing to 26 min.", "VASP, BEEF-vdW single point with band energies (16 atoms, 18 k-points, bands at 121 k-points): 8.4 min on 32 vCPUs (AMD EPYC).", "Together these used 20 vCPU-hours."]}}